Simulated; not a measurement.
{"formula": "Sr4BiPO", "space_group": "I4mm", "property": "effective masses", "method": {"name": "r²SCAN+rVV10 without spin–orbit coupling or phonons, as the bare bands' conductivity masses, averaged over each edge's carriers at 300 K", "program": "The DFT code and BoltzTraP2 26.3.1", "known_error": "Without spin–orbit coupling, masses in compounds of Tl, Pb, Bi, Po or At can be far off, and in our tests on two lead chalcogenides were about four times the measured ones or more."}, "notes": ["A carrier's mass is the harmonic mean over directions.", "The distance to the next band is the least at one k-point, among the states within 0.1 eV of the edge.", "Spin–orbit coupling on its heavy atoms can change the masses markedly.", "Coordinates of k are in the reciprocal axes of the conventional cell.", "The remaining notes are on the crystal's structure and ground state.", "Without spin–orbit coupling, the gap in r²SCAN+rVV10 of a compound of Pb, Bi or Po can be far wider than the real one, as it is in PbTe and Bi₂Te₃.", "With spin–orbit coupling a gap in r²SCAN+rVV10 is usually too narrow, so it needn't be nearer the real one than the gap without."], "values": {"electron_mass_mₑ": 0.3, "electron_masses_by_direction_mₑ": {"in the ab plane": 0.22, "along c": 1.0}, "electron_density_of_states_mass_mₑ": 0.35, "effective_density_of_conduction_states_at_300_K_per_cm3": 5.2e+18, "conduction_bottom_at": "zone-boundary point k = (0, 0, 1)", "distance_to_the_next_conduction_band_eV": 0.35, "hole_mass_mₑ": 0.48, "hole_masses_by_direction_mₑ": {"in the ab plane": 0.32, "along c": 28}, "hole_density_of_states_mass_mₑ": 2.2, "effective_density_of_valence_states_at_300_K_per_cm3": 8.2e+19, "valence_top_at": "Γ", "distance_to_the_next_valence_band_eV": 0.0}, "structure": {"cell": {"a": 4.863, "c": 17.161}, "sites": [["Sr", "2a", 0, 0, 0], ["Sr", "2a", 0, 0, 0.3554], ["Sr", "4b", 0, 0.5, 0.1578], ["Bi", "2a", 0, 0, 0.8043], ["P", "2a", 0, 0, 0.5336], ["O", "2a", 0, 0, 0.142]], "relaxed_in": "r²SCAN+rVV10", "starting_structure": "a calculated one from the Alexandria database"}, "ground_state": {"method": "r²SCAN+rVV10", "program": "dft", "energy_above_hull_meV_per_atom": 3, "magnetic_order": "none"}, "notes_on_the_results": {"notes": ["Two bands meet at the valence top."]}, "run_times": {"this_property": ["r²SCAN+rVV10 single point with band energies, 3 runs (7 atoms, 75 k-points): from 7 s (bands at 1 k-point) to 19 s (bands at 85 k-points) on 4 vCPUs (AMD EPYC), summing to 41 s.", "r²SCAN+rVV10 single point with band energies, 4 runs (7 atoms, 75 k-points): from 10 s (bands at 196 k-points) to 17 s (bands at 320 k-points) on 16 vCPUs (AMD EPYC), summing to 49 s.", "BoltzTraP2, band interpolation and Boltzmann transport (7 atoms, 5 bands, 531 irreducible k-points): 10 s on 4 vCPUs (Intel Xeon).", "Together these used 16 vCPU-minutes."]}}